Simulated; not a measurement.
{"material": "monolayer ZrNCl on Ru(0001)", "family": "contacts to monolayer semiconductors", "design": {"channel": "ZrNCl", "contact": "Ru", "face": null}, "system": "monolayer ZrNCl on Ru(0001)", "channel": "ZrNCl", "contact": "Ru", "contact_structure": "hcp", "contact_face": "(0001)", "method": "One unstrained sheet on a slab of the contact, relaxed in r²SCAN+rVV10 by our DFT code, with 0.1 eV of Gaussian smearing, from a structure that the learned potential PET-MAD had chosen and relaxed. The free sheet's HSE06 band edges, with spin–orbit shifts from r²SCAN in VASP, are placed by the electrostatic potential at the sheet's innermost atoms. The values are the cells' weighted mean.", "check_against_measurements": {"summary": "Against published spectra of 18 monolayers on clean conductors (such as those of Bruix et al.), hole barriers were 0.20 eV off (root mean square, and 0.64 at worst), and the change from one channel to another 0.13 eV off, while three monolayer transistors' electron barriers (Xing et al. and Liu et al.) were 0.16 to 0.63 eV under the calculated ones. The change from one contact to another is much less sure: in those spectra it was 0.23 eV off, no better than predicting no change (0.20), and in devices, mostly of thicker flakes that were calculated as one sheet, it was 0.34 eV off against 0.42, a gain that rests on one laboratory's series, with only 5 of 14 large calculated changes measured at half their size or more. One more measured contact gave no result, as its relaxation didn't settle. A later comparison, with one spectrum each of MoSSe, WSSe, PtTe₂, phosphorene, arsenene and PbI₂ (such as that of Sakano et al.), was worse: their hole barriers were 0.38 eV off (0.73 for phosphorene), and a change of channel 0.41 eV, against 0.73 for predicting none. Beyond those, only the dichalcogenides of Mo and W, PtSe₂, InSe and GaSe were compared. The other properties, the metallic compounds and most of the other contacts weren't.", "properties": {"electron barrier": {"bar": "missed, with an error of 0.23 eV in a change of contact in spectra, against 0.20 for predicting no change, though it met the bar in devices and, over all the spectra, for a change of channel", "least_change_taken_as_resolved": "0.45 eV"}, "hole barrier": {"bar": "missed, with an error of 0.23 eV in a change of contact in spectra, against 0.20 for predicting no change, though it met the bar in devices and, over all the spectra, for a change of channel", "least_change_taken_as_resolved": "0.45 eV"}}, "failed": {"a barrier's change between two contacts, against spectra": "an error in a change of 0.23 eV, against a bar of 0.40 and 0.20 for predicting no change, though it beat that against devices"}}, "limits": "This is an ideal, clean and static contact to an undoped sheet, unlike a metal that is evaporated straight onto one. The free sheet's edges are moved rigidly, which leaves out the contact's screening of the gap and the mixing of their states. Barriers read from transistors can be far lower. Only pure Fe, Co and Ni have spin, and no charge density wave is looked for, though a contact's free top layer can relax into one. The sheet can shift one thin slab's work function by up to about 0.3 eV.", "caution": "Some of these results are doubtful; see the notes after them.", "definitions": "The electron barrier is the sheet's conduction edge less the Fermi level, and the hole barrier the Fermi level less its valence edge. The spacing is between the two facing planes of atoms. The work of separation parts the two without letting either relax.", "free_sheet": {"structure": "β", "lattice_A": [3.604, 3.604], "ionisation_energy_eV": 7.379, "electron_affinity_eV": 4.498}, "values": {"electron_barrier_eV": 0.034, "hole_barrier_eV": 2.847, "work_function_of_slab_underside_eV": 5.11, "vacuum_level_change_on_adding_sheet_eV": -0.457, "rigid_work_of_separation_J_per_m2": 0.56, "spacing_between_outer_planes_A": 2.651}, "cells": [{"contact_thickness": "5 planes", "contact_strains": [0.0103, 0.0103], "area_A2": 44.99, "weight": 0.5, "values": {"electron_barrier_eV": 0.04, "hole_barrier_eV": 2.841, "work_function_of_slab_underside_eV": 5.122, "vacuum_level_change_on_adding_sheet_eV": -0.464, "rigid_work_of_separation_J_per_m2": 0.57, "spacing_between_outer_planes_A": 2.655}, "largest_force_eV_per_A": 0.006, "structure_from_learned_potential": {"cell_A": [[7.207, 0.0, 0.0], [-3.604, 6.242, 0.0], [0.0, 0.0, 31.454]], "symbols": ["Zr", "Zr", "N", "N", "Cl", "Cl", "Zr", "Zr", "N", "N", "Cl", "Cl", "Zr", "Zr", "N", "N", "Cl", "Cl", "Zr", "Zr", "N", "N", "Cl", "Cl", "Ru", "Ru", "Ru", "Ru", "Ru", "Ru", "Ru", "Ru", "Ru", "Ru", "Ru", "Ru", "Ru", "Ru", "Ru", "Ru", "Ru", "Ru", "Ru", "Ru", "Ru", "Ru", "Ru", "Ru", "Ru", "Ru", "Ru", "Ru", "Ru", "Ru", "Ru", "Ru", "Ru", "Ru", "Ru"], "positions_A": [[2.059, 4.487, 22.657], [3.857, 5.52, 20.053], [2.05, 4.487, 20.456], [3.865, 5.514, 22.19], [2.065, 6.567, 24.452], [2.066, 6.569, 18.181], [0.27, 7.618, 22.657], [2.079, 8.642, 20.054], [0.275, 7.623, 20.457], [2.082, 8.65, 22.189], [0.268, 9.684, 24.454], [0.186, 9.73, 18.132], [5.672, 4.488, 22.652], [7.471, 5.541, 20.053], [5.67, 4.487, 20.43], [7.463, 5.537, 22.19], [5.663, 6.565, 24.454], [5.746, 6.612, 18.133], [3.877, 7.602, 22.657], [5.67, 8.649, 20.051], [3.879, 7.592, 20.456], [5.672, 8.648, 22.195], [3.867, 9.693, 24.454], [3.868, 9.604, 18.139], [-0.001, -0.002, 15.366], [2.57, 0.866, 15.411], [0.503, 2.693, 15.408], [-1.539, 4.456, 15.357], [5.156, 1.779, 15.366], [3.118, 3.571, 15.41], [1.034, 5.353, 15.365], [-0.515, 1.486, 13.337], [2.059, 2.378, 13.337], [0.0, 4.161, 13.337], [-2.059, 5.944, 13.337], [4.633, 3.27, 13.337], [2.574, 5.053, 13.337], [4.118, 0.594, 13.337], [0.0, 0.0, 11.193], [2.574, 0.892, 11.193], [0.515, 2.675, 11.193], [-1.544, 4.458, 11.193], [5.148, 1.783, 11.193], [3.089, 3.567, 11.193], [1.03, 5.35, 11.193], [-0.515, 1.486, 9.047], [2.059, 2.378, 9.047], [0.0, 4.161, 9.047], [-2.059, 5.944, 9.047], [4.633, 3.27, 9.047], [2.574, 5.053, 9.047], [4.118, 0.594, 9.047], [0.0, 0.0, 7.0], [2.574, 0.892, 7.0], [0.515, 2.675, 7.0], [-1.544, 4.458, 7.0], [5.148, 1.783, 7.0], [3.089, 3.567, 7.0], [1.03, 5.35, 7.0]]}, "structure_after_dft": {"cell_A": [[7.207, 0.0, 0.0], [-3.604, 6.242, 0.0], [0.0, 0.0, 31.454]], "symbols": ["Zr", "Zr", "N", "N", "Cl", "Cl", "Zr", "Zr", "N", "N", "Cl", "Cl", "Zr", "Zr", "N", "N", "Cl", "Cl", "Zr", "Zr", "N", "N", "Cl", "Cl", "Ru", "Ru", "Ru", "Ru", "Ru", "Ru", "Ru", "Ru", "Ru", "Ru", "Ru", "Ru", "Ru", "Ru", "Ru", "Ru", "Ru", "Ru", "Ru", "Ru", "Ru", "Ru", "Ru", "Ru", "Ru", "Ru", "Ru", "Ru", "Ru", "Ru", "Ru", "Ru", "Ru", "Ru", "Ru"], "positions_A": [[2.06, 4.48, 22.553], [3.858, 5.516, 19.968], [2.054, 4.483, 20.368], [3.866, 5.513, 22.105], [2.065, 6.561, 24.358], [2.065, 6.562, 18.061], [0.265, 7.605, 22.553], [2.073, 8.636, 19.968], [0.271, 7.609, 20.368], [2.072, 8.644, 22.106], [0.267, 9.681, 24.359], [0.197, 9.708, 18.059], [5.668, 4.48, 22.548], [7.47, 5.53, 19.968], [5.668, 4.48, 20.343], [7.464, 5.525, 22.105], [5.666, 6.558, 24.359], [5.726, 6.603, 18.059], [3.87, 7.597, 22.553], [5.669, 8.641, 19.968], [3.87, 7.59, 20.368], [5.669, 8.641, 22.111], [3.866, 9.685, 24.359], [3.875, 9.61, 18.06], [0.004, -0.012, 15.386], [2.566, 0.862, 15.432], [0.493, 2.698, 15.43], [-1.544, 4.458, 15.379], [5.157, 1.793, 15.387], [3.119, 3.575, 15.431], [1.016, 5.352, 15.386], [-0.515, 1.486, 13.383], [2.059, 2.378, 13.383], [0.0, 4.161, 13.383], [-2.059, 5.944, 13.383], [4.633, 3.27, 13.383], [2.574, 5.053, 13.383], [4.118, 0.594, 13.383], [0.0, 0.0, 11.241], [2.574, 0.892, 11.241], [0.515, 2.675, 11.241], [-1.544, 4.458, 11.241], [5.148, 1.783, 11.241], [3.089, 3.567, 11.241], [1.03, 5.35, 11.241], [-0.515, 1.486, 9.118], [2.059, 2.378, 9.118], [0.0, 4.161, 9.118], [-2.059, 5.944, 9.118], [4.633, 3.27, 9.118], [2.574, 5.053, 9.118], [4.118, 0.594, 9.118], [0.0, 0.0, 7.086], [2.574, 0.892, 7.086], [0.515, 2.675, 7.086], [-1.544, 4.458, 7.086], [5.148, 1.783, 7.086], [3.089, 3.567, 7.086], [1.03, 5.35, 7.086]]}}, {"contact_thickness": "6 planes", "contact_strains": [0.0103, 0.0103], "area_A2": 44.99, "weight": 0.5, "values": {"electron_barrier_eV": 0.028, "hole_barrier_eV": 2.853, "work_function_of_slab_underside_eV": 5.099, "vacuum_level_change_on_adding_sheet_eV": -0.45, "rigid_work_of_separation_J_per_m2": 0.55, "spacing_between_outer_planes_A": 2.647}, "largest_force_eV_per_A": 0.017, "structure_from_learned_potential": {"cell_A": [[7.207, 0.0, 0.0], [-3.604, 6.242, 0.0], [0.0, 0.0, 33.579]], "symbols": ["Zr", "Zr", "N", "N", "Cl", "Cl", "Zr", "Zr", "N", "N", "Cl", "Cl", "Zr", "Zr", "N", "N", "Cl", "Cl", "Zr", "Zr", "N", "N", "Cl", "Cl", "Ru", "Ru", "Ru", "Ru", "Ru", "Ru", "Ru", "Ru", "Ru", "Ru", "Ru", "Ru", "Ru", "Ru", "Ru", "Ru", "Ru", "Ru", "Ru", "Ru", "Ru", "Ru", "Ru", "Ru", "Ru", "Ru", "Ru", "Ru", "Ru", "Ru", "Ru", "Ru", "Ru", "Ru", "Ru", "Ru", "Ru", "Ru", "Ru", "Ru", "Ru", "Ru"], "positions_A": [[3.891, 1.337, 24.782], [5.699, 2.364, 22.179], [3.896, 1.341, 22.582], [5.7, 2.372, 24.314], [3.887, 3.406, 26.579], [3.81, 3.451, 20.261], [2.077, 4.449, 24.782], [3.874, 5.484, 22.179], [2.068, 4.449, 22.582], [3.881, 5.478, 24.315], [2.08, 6.529, 26.577], [2.086, 6.531, 20.306], [7.496, 1.324, 24.782], [9.292, 2.369, 22.177], [7.499, 1.316, 22.583], [9.293, 2.368, 24.321], [7.487, 3.413, 26.579], [7.49, 3.326, 20.262], [5.688, 4.451, 24.777], [7.488, 5.502, 22.178], [5.686, 4.45, 22.555], [7.48, 5.497, 24.314], [5.68, 6.526, 26.579], [5.761, 6.58, 20.26], [-0.001, -0.003, 17.492], [2.571, 0.865, 17.536], [0.504, 2.693, 17.535], [-1.54, 4.456, 17.483], [5.156, 1.78, 17.49], [3.118, 3.57, 17.535], [1.035, 5.353, 17.491], [-0.515, 1.486, 15.464], [2.059, 2.378, 15.464], [0.0, 4.161, 15.464], [-2.059, 5.944, 15.464], [4.633, 3.27, 15.464], [2.574, 5.053, 15.464], [4.118, 0.594, 15.464], [0.0, 0.0, 13.312], [2.574, 0.892, 13.312], [0.515, 2.675, 13.312], [-1.544, 4.458, 13.312], [5.148, 1.783, 13.312], [3.089, 3.567, 13.312], [1.03, 5.35, 13.312], [-0.515, 1.486, 11.2], [2.059, 2.378, 11.2], [0.0, 4.161, 11.2], [-2.059, 5.944, 11.2], [4.633, 3.27, 11.2], [2.574, 5.053, 11.2], [4.118, 0.594, 11.2], [0.0, 0.0, 9.046], [2.574, 0.892, 9.046], [0.515, 2.675, 9.046], [-1.544, 4.458, 9.046], [5.148, 1.783, 9.046], [3.089, 3.567, 9.046], [1.03, 5.35, 9.046], [-0.515, 1.486, 7.0], [2.059, 2.378, 7.0], [0.0, 4.161, 7.0], [-2.059, 5.944, 7.0], [4.633, 3.27, 7.0], [2.574, 5.053, 7.0], [4.118, 0.594, 7.0]]}, "structure_after_dft": {"cell_A": [[7.207, 0.0, 0.0], [-3.604, 6.242, 0.0], [0.0, 0.0, 33.579]], "symbols": ["Zr", "Zr", "N", "N", "Cl", "Cl", "Zr", "Zr", "N", "N", "Cl", "Cl", "Zr", "Zr", "N", "N", "Cl", "Cl", "Zr", "Zr", "N", "N", "Cl", "Cl", "Ru", "Ru", "Ru", "Ru", "Ru", "Ru", "Ru", "Ru", "Ru", "Ru", "Ru", "Ru", "Ru", "Ru", "Ru", "Ru", "Ru", "Ru", "Ru", "Ru", "Ru", "Ru", "Ru", "Ru", "Ru", "Ru", "Ru", "Ru", "Ru", "Ru", "Ru", "Ru", "Ru", "Ru", "Ru", "Ru", "Ru", "Ru", "Ru", "Ru", "Ru", "Ru"], "positions_A": [[3.882, 1.334, 24.664], [5.69, 2.365, 22.079], [3.888, 1.337, 22.477], [5.689, 2.373, 24.216], [3.884, 3.409, 26.469], [3.814, 3.44, 20.165], [2.075, 4.45, 24.664], [3.872, 5.486, 22.079], [2.069, 4.452, 22.477], [3.88, 5.484, 24.216], [2.079, 6.531, 26.468], [2.08, 6.531, 20.169], [7.487, 1.326, 24.664], [9.286, 2.37, 22.079], [7.488, 1.32, 22.478], [9.286, 2.37, 24.222], [7.483, 3.413, 26.469], [7.491, 3.338, 20.165], [5.683, 4.45, 24.658], [7.485, 5.5, 22.079], [5.683, 4.45, 22.452], [7.479, 5.495, 24.216], [5.68, 6.528, 26.469], [5.74, 6.573, 20.165], [0.001, -0.008, 17.503], [2.565, 0.868, 17.543], [0.499, 2.695, 17.543], [-1.545, 4.458, 17.497], [5.155, 1.789, 17.503], [3.115, 3.57, 17.542], [1.022, 5.353, 17.503], [-0.515, 1.486, 15.507], [2.059, 2.378, 15.507], [0.0, 4.161, 15.507], [-2.059, 5.944, 15.507], [4.633, 3.27, 15.507], [2.574, 5.053, 15.507], [4.118, 0.594, 15.507], [0.0, 0.0, 13.373], [2.574, 0.892, 13.373], [0.515, 2.675, 13.373], [-1.544, 4.458, 13.373], [5.148, 1.783, 13.373], [3.089, 3.567, 13.373], [1.03, 5.35, 13.373], [-0.515, 1.486, 11.238], [2.059, 2.378, 11.238], [0.0, 4.161, 11.238], [-2.059, 5.944, 11.238], [4.633, 3.27, 11.238], [2.574, 5.053, 11.238], [4.118, 0.594, 11.238], [0.0, 0.0, 9.12], [2.574, 0.892, 9.12], [0.515, 2.675, 9.12], [-1.544, 4.458, 9.12], [5.148, 1.783, 9.12], [3.089, 3.567, 9.12], [1.03, 5.35, 9.12], [-0.515, 1.486, 7.094], [2.059, 2.378, 7.094], [0.0, 4.161, 7.094], [-2.059, 5.944, 7.094], [4.633, 3.27, 7.094], [2.574, 5.053, 7.094], [4.118, 0.594, 7.094]]}}], "notes_on_the_results": {"known_limit": "For monolayer ZrNCl on Ru(0001), the barriers depend on where in the sheet its HSE06 edges are lined up. If r²SCAN+rVV10's potential is read at the face that is away from the contact, in place of the innermost atoms, the electron barrier is about 0.12 eV higher, and the hole barrier as much lower, which is 4% of the sheet's gap. Which reading is the better is untested here, so that is an uncertainty, and not a correction. Both come from the same runs of our DFT code, and differ because the contact doesn't shift the potential evenly through the sheet.", "notes": ["in the slab's own method the sheet's conduction edge lies at −0.22 eV from the Fermi level, so with 0.1 eV of smearing electrons enter that band and hold the Fermi level there; the electron barrier uses HSE06's edge with its spin–orbit shift, which lies at +0.26 eV from that one"]}, "run_times": ["starting structure from the learned potential PET-MAD, 2 runs (59 to 66 atoms): 68 to 70 s each on 16 vCPUs (AMD EPYC).", "r²SCAN+rVV10 relaxation in our DFT code, 2 runs (59 to 66 atoms): 404 to 475 s each on 16 vCPUs (AMD EPYC).", "r²SCAN+rVV10 single point in our DFT code, 2 runs (59 to 66 atoms): 149 to 193 s each on 16 vCPUs (AMD EPYC).", "r²SCAN+rVV10 single points on the whole and its two parts in our DFT code, 2 runs (59 to 66 atoms): 114 to 225 s each on 16 vCPUs (AMD EPYC, Intel Xeon)."]}